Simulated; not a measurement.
{"step": "iPr-amd* → CH3CH(CH3)NCCH3* + CH3CH(CH3)N*", "abbreviations": {"iPr-amd": "N,N'-diisopropylacetamidinate, C8H17N2"}, "face": "NiAl(100)", "about": "Part of a network of reactions for the thermal atomic layer deposition of NiAl on itself. The slab was cut from the crystal at rev-vdW-DF2's lattice (a = 2.881 Å), and is 8.6 Å thick, with its lowest 57% of atoms held and Al outermost. In rev-vdW-DF2 its surface energy is 26% above that of the lowest face that was tried, (110), at chemical potentials midway between those of the film's equilibria with its two neighbouring solids. In rev-vdW-DF2's tests of this slab with Cl, CO and an adatom, a finer k-mesh than the energies' moved an energy of adsorption by up to 0.02 eV (1.4%), a wider cell (where the site was the same) by 0.007 eV (0.4%), and more held layers by 0.03 eV (1.9%), where the percentages are of those energies' mean size.", "method": "Plane-wave PAW DFT in our DFT code. rev-vdW-DF2 made the structures and vibrations, from starts that learned potentials proposed, and r²SCAN+rVV10, optB88-vdW and RPBE are single points on those structures. optB88-vdW is close kin to rev-vdW-DF2, so their agreement shows little, and RPBE has no dispersion, so it binds large fragments too weakly. A star marks what is adsorbed. Each fragment is alone in its cell on a clean face, where a film that grows is crowded and rough. Energies are electronic, with no zero-point energy unless they say so. The slab is Al72Ni54, with its lowest 72 atoms held, in a cell of 1.49 nm² by 27.5 Å, with a dipole correction. Its k-mesh is 2×2 shifted for structures and 3×3 shifted for energies, which are extrapolated from a Gaussian smearing of 0.2 eV. Each energy had a search for lower electronic states. rev-vdW-DF2's also tested for a magnet, and the other methods have spin only where it found one. Wavenumbers are with the slab held still, so by the reduced mass the stretch of a bond to one of its atoms is too low, by up to about half where that atom is much the lighter. Reactants and products are each at their lowest found, and apart, from runs that aren't among those timed here. Atoms count as bonded within 1.22 times the sum of their covalent radii plus 0.1 Å, and hollows of different stacking aren't told apart.", "search": "The learned potential PET-MAD began 18 scans and 40 guesses with the bonds half made, and refined the lowest, which it also tried at 24 other places. Another learned potential climbed from 32 copies of the lowest tops. DFT tried 3 of the lowest paths, and a lower one may exist. Moves between sites and conformers are taken to be faster than the step. One calculator jumped between all these structures, which is the likely cause of any warning on its trajectory's energy.", "known_errors": ["Against 15 barriers of small molecules on Ru, Rh, Ir and NiAl, derived from measurements (three are those of functionals that match molecular beams, one of them RPBE), the mean absolute error was 0.41 eV (46% of the mean size) in rev-vdW-DF2, 0.50 (55%) in r²SCAN+rVV10, 0.35 (39%) in optB88-vdW and 0.16 (18%) in RPBE. On average rev-vdW-DF2 put the 7 from the gas 0.56 eV (77%) too low, the 5 splittings on the surface 0.29 eV (31%) too low and the 3 recombinations 0.28 eV (22%) too high. In rev-vdW-DF2, 29 differences between them of over 0.2 eV (0.87 on average) were 58% off, and 86% had the right sign. So rev-vdW-DF2 missed our pass mark (0.2 eV and 25%, with differences under 50% off and 85% right in sign). RPBE met it. Trends between faces are barely tested. No measured case had a halogen, a precursor or a large ligand, or was on Mo or a silicide.", "A random 162 steps were searched again on PET-MAD alone, about three times as hard and from another seed. In rev-vdW-DF2 its top was over 0.1 eV lower (about 14% of a typical barrier) in 24, and that much higher in 11. Only 10 of the lower ones were converged saddles that lead to the products, and those were at most 0.5 eV lower.", "As a test of the program alone, VASP made r²SCAN+rVV10 single points on the same structures for 1099 steps of smaller fragments without spin. Its barriers differed from our DFT code's by a mean 0.004 eV (0.6% of their mean size), and by at most 0.03."], "outcome": "The top is a saddle that was converged on DFT's forces, with a negative curvature along its mode. DFT relaxations from its two sides gave the structures before and after it. Those could stop at 0.05 eV/Å, so either may be a shelf and no true minimum.", "top_above_the_reactants_eV": {"rev-vdW-DF2": 0.2, "r²SCAN+rVV10": 0.21, "optB88-vdW": 0.13, "RPBE": 0.48, "range": "0.35 eV, 137% of their mean size (0.08 eV without RPBE)"}, "reaction_energy_eV": {"rev-vdW-DF2": -0.56, "r²SCAN+rVV10": -0.46, "optB88-vdW": -0.68, "RPBE": -0.54, "range": "0.22 eV, 39% of their mean size (0.22 eV without RPBE)", "signs": "agree"}, "rates": {"about": "By transition-state theory, at kT/h over the highest in free energy of the top and the two sides, with no tunnelling, diffusion or count of equivalent paths. Where two fragments meet, a constant is per site, and is to be multiplied by both coverages. The adsorbate's atoms vibrate harmonically on a rigid slab, with imaginary modes and those under 50 cm⁻¹ raised to that, which understates the entropy of what is loosely bound.", "°C": [200, 300, 400], "forward": {"rev-vdW-DF2_zero_point_change_to_the_top_eV": -0.1, "rev-vdW-DF2_prefactor_over_the_top_at_300_°C_per_s": "1.2e+12", "log10_rate_constant_per_s": {"rev-vdW-DF2": [11.0, 11.2, 11.4], "r²SCAN+rVV10": [10.9, 11.1, 11.3], "optB88-vdW": [11.8, 11.9, 11.9], "RPBE": [8.1, 8.8, 9.3], "range": [3.7, 3.1, 2.6], "range_without_RPBE": [0.9, 0.8, 0.6]}}, "backward": {"rev-vdW-DF2_zero_point_change_to_the_top_eV": 0.04, "rev-vdW-DF2_prefactor_over_the_top_at_300_°C_per_s": "6.9e+11", "log10_rate_constant_per_s": {"rev-vdW-DF2": [3.4, 4.9, 5.9], "r²SCAN+rVV10": [4.3, 5.6, 6.5], "optB88-vdW": [2.8, 4.4, 5.5], "RPBE": [0.7, 2.6, 4.0], "range": [3.6, 3.0, 2.5], "range_without_RPBE": [1.5, 1.2, 1.0]}}}, "in_rev-vdW-DF2": {"apart": {"iPr-amd*": "N to 1 Al (×2)", "CH3CH(CH3)N*": "N to 2 Al", "CH3CH(CH3)NCCH3*": "C to 2 Al; N to 2 Al"}, "along_the_path": {"before": {"eV_against_the_top_on_the_structures_mesh": -0.13, "parting_C5–N17_Å": 1.56, "bonded": "C to 1 Al; N to 1 Al; N to 2 Al"}, "top": {"eV_against_the_top_on_the_structures_mesh": 0.0, "parting_C5–N17_Å": 1.92, "bonded": "C to 1 Al; N to 1 Al; N to 2 Al"}, "after": {"eV_against_the_top_on_the_structures_mesh": -0.59, "parting_C5–N17_Å": 3.18, "bonded": "C to 1 Al; N to 1 Al; N to 2 Al"}}, "at_the_top": {"bonds_to_the_slab_Å": {"C5–Al(s)": [2.09], "N6–Al(s)": [1.89], "N17–Al(s)": [1.93, 2.0]}, "own_bonds_Å": {"C1–C5": 1.51, "C5–N6": 1.39, "N6–C7": 1.48, "C7–C9": 1.53, "C7–C13": 1.53, "N17–C18": 1.49, "C18–C20": 1.53, "C18–C24": 1.53}, "bader_charge_e": -2.4, "bader_charges_e": {"C1": 0.02, "C5": -0.03, "N6": -1.38, "C7": 0.36, "C9": 0.02, "C13": 0.01, "N17": -1.51, "C18": 0.31, "C20": 0.01, "C24": 0.02}, "work_function_eV": {"clean": 4.24, "with_it": 3.69}, "largest_move_of_a_slab_atom_Å": 0.23, "wavenumbers_cm-1": "289i 49 73 78 94 101 129 165 182 195 227 233 238 247 258 269 276 339 340 356 397 405 451 501 571 589 665 797 827 878 889 893 912 924 929 969 993 1066 1092 1102 1113 1132 1145 1158 1220 1286 1294 1313 1314 1334 1345 1347 1355 1366 1412 1415 1419 1426 1429 1435 1436 1441 1443 1458 2693 2889 2909 2915 2923 2929 2945 2970 2972 2981 2985 2991 3002 3011 3012 3014 3031", "structure_Å": "C1 0.00 0.00 3.00; H2 -1.05 -0.29 2.82; H3 0.57 -0.93 3.15; H4 0.04 0.56 3.94; C5 0.57 0.71 1.79; N6 1.86 1.21 1.85; C7 2.55 1.43 3.13; H8 1.78 1.54 3.92; C9 3.44 0.24 3.50; H10 3.88 0.37 4.50; H11 4.26 0.13 2.78; H12 2.87 -0.71 3.50; C13 3.37 2.72 3.14; H14 2.77 3.59 2.85; H15 3.80 2.90 4.14; H16 4.22 2.64 2.44; N17 -0.61 2.20 1.46; C18 -1.25 2.94 2.58; H19 -1.78 3.79 2.09; C20 -2.35 2.18 3.34; H21 -1.95 1.45 4.05; H22 -3.02 1.65 2.64; H23 -2.96 2.90 3.90; C24 -0.25 3.59 3.54; H25 0.50 4.18 2.98; H26 -0.78 4.28 4.22; H27 0.28 2.85 4.15; Al(s) 0.35 -0.40 0.03; Al(s) 2.43 1.49 0.07; Al(s) -1.69 1.55 0.00; Al(s) 0.25 3.37 0.08"}}, "notes": ["Whatever has over nine atoms other than H is in a wider cell than the rest. Each energy is taken against its own cell's clean slab."], "run_times": ["a search for a fragment's poses with the learned potential PET-MAD (153 atoms): 2,016 s on 16 vCPUs (Intel Xeon).", "a search for a step's saddles with the learned potential PET-MAD (153 atoms): 824 s on 16 vCPUs (AMD EPYC).", "rev-vdW-DF2 search for a saddle and its ends in our DFT code, with the learned potential PET-MAD choosing the steps (153 atoms): 1,825 s on 16 vCPUs (AMD EPYC).", "rev-vdW-DF2 relaxation of a slab in our DFT code (126 atoms): 69 s on 16 vCPUs (Intel Xeon).", "rev-vdW-DF2 single point on a slab in our DFT code, with a search for lower electronic states, 3 runs (126 to 153 atoms): 41 to 1,159 s each on 16 vCPUs (AMD EPYC, Intel Xeon).", "r²SCAN+rVV10 single point on a slab in our DFT code, with a search for lower electronic states, 2 runs (126 to 153 atoms): 311 to 838 s each on 16 vCPUs (Intel Xeon).", "optB88-vdW single point on a slab in our DFT code, with a search for lower electronic states, 2 runs (126 to 153 atoms): 133 to 259 s each on 16 vCPUs (Intel Xeon).", "RPBE single point on a slab in our DFT code, with a search for lower electronic states, 2 runs (126 to 153 atoms): 74 to 196 s each on 16 vCPUs (AMD EPYC, Intel Xeon).", "searches for saddles and their ends with a learned potential, and not DFT (153 atoms): 26 s on one shared H100.", "rev-vdW-DF2 force constants of an adsorbate by finite differences in our DFT code, 5 runs (153 atoms): 1,010 to 3,391 s each on 16 vCPUs (AMD EPYC, Intel Xeon)."]}